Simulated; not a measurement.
{"formula": "CaAs2O6", "space_group": "P-31m", "property": "point defect", "of": {"defect": "W on As's site"}, "method": {"name": "r²SCAN supercell at one k-point, searched from several starting structures in PBEsol, relaxed in VASP, given its energies by single points in our DFT code, corrected for its size, and set against HSE06's band edges", "program": "VASP 6.6.1 for the supercells' structures, with our DFT code for their energies, our DFT code for the band edges and the permittivity, and pydefect 0.10.1 for the correction", "known_error": "Twenty donors' levels were 0.15 eV from measured ones on average, but the seven deeper than 0.1 eV were 0.4 off and the worst 1.4; formation energies were 0.5 eV off for Schottky and Frenkel pairs, nearly all in halides, and a like calculation of neutral oxygen vacancies was 0.8 eV off. All those tests but the oxygen vacancies' had VASP's energies for the supercells, and not our DFT code's. The cells weren't relaxed again in our DFT code, which would usually change the energies only slightly. A capture's relaxation and emission peak are more sensitive to that."}, "notes": ["Charges from +1 to −1 were calculated, in a supercell of 72 atoms whose images lie 9.7 Å apart. There, at one mean-value k-point, away from Γ, VASP relaxed eight defect structures with PBEsol, and then, with r²SCAN, the best at each charge that the defect held. A relaxation stops, often at its first step in the second functional, once it is predicted to gain under 4 meV more in the first or 8 meV in the second, and that gain is counted. One that runs out of steps may have up to 50 meV left. The size correction (after Kumagai and Oba) uses a static permittivity of 7.0 to 11.1 by axis.", "Where W has a partly filled d or f shell, its levels are less sure, since r²SCAN misplaces such a shell.", "The remaining notes are on the crystal's structure and ground state.", "The gap in r²SCAN is typically 20 to 30% too narrow, by our tests."], "caution": "Some of these results are doubtful; see the notes after them.", "structure": {"cell": {"a": 4.841, "c": 5.098}, "sites": [["Ca", "1a", 0, 0, 0], ["As", "2d", "1/3", "2/3", 0.5], ["O", "6k", 0.3769, 0, 0.2981]], "relaxed_in": "r²SCAN", "starting_structure": "a calculated one from the Materials Project"}, "values": {"host_band_gap_eV": 5.71, "stable_charges": [1, 0], "further_charges_may_be_stable": true, "transition_levels": [{"charges": "+1/0", "above_valence_band_eV": 3.78, "below_conduction_band_eV": 1.93}], "formation_energy_with_fermi_level_at_valence_band_top_eV": {"+1": -1.89, "0": 1.89}, "formation_energy_with_fermi_level_in_mid_gap_eV": 0.97, "growth_for_these_energies": {"favours_the_defect": "most", "chemical_potentials_from_elements_at_0_K_eV": {"W": -4.62, "As": -0.85}, "in_equilibrium_with": ["solid As₂O₃ from the Materials Project", "solid WO₃ from the Materials Project", "solid CaWO₄ from the Materials Project"]}, "unpaired_electrons": {"+1": 0, "0": 1}, "capture_of_a_carrier": {"charge_before": 0, "captures": "hole", "zero_phonon_line_eV": 3.78, "relaxation_energy_eV": null, "mean_phonon_energy_meV": null, "huang_rhys_factor": null, "classical_barrier_to_nonradiative_capture_eV": null, "emission_peak_if_radiative_eV": null, "emission_width_at_300_K_eV": null}}, "ground_state": {"method": "r²SCAN", "program": "our DFT code", "energy_above_hull_meV_per_atom": 0, "magnetic_order": "none"}, "notes_on_the_results": {"notes": ["Aligned by the mean electrostatic potential, HSE06's valence-band top lies 0.85 eV below r²SCAN's, and its conduction-band bottom 0.41 eV above r²SCAN's, whose gap is 4.45 eV with the supercell's settings. Unless it is said below, a deep level stays put while those edges move, so its depth changes by that edge's shift.", "The formation energies and levels are from single points in our DFT code with r²SCAN, at the same k-point, on the structures that VASP relaxed: the perfect cell's and the defect's at charges of +1, 0 and −1. The elements' energies are our DFT code's too, as the chemical potentials are. The structures, the spins, the orbitals that decide which states count and the relaxation that follows a capture are VASP's. So are r²SCAN's own gap and band edges above, and the energy by which the perfect crystal traps a carrier, which therefore compares only roughly with the energies here.", "At a charge of +1, it has 6 O at 1.92 Å, where As had 6 O at 1.84 Å. At a charge of 0, with one unpaired electron and 83% of the atoms' spin on one W, it has 6 O at 1.96 Å, where As had 6 O at 1.84 Å. At a charge of −1, it has 6 O at 1.83 to 2.01 Å, where As had 6 O at 1.84 Å.", "At a charge of 0 the defect can capture a hole from the valence-band top, which frees 3.78 eV. The energy that the atoms then give to phonons is too sensitive to the small forces that were left on the initial structure, so it isn't given, and nor is what follows from it. Any error in HSE06's gap passes into these energies. The hole is taken from its band's edge, though by this method it first traps itself in this crystal, by 0.88 eV, which would lower the zero-phonon line by as much.", "At a charge of −1, but for the move of the conduction-band bottom to HSE06's, electrons are bound hardly more deeply than in the perfect crystal, if at all, and may lie on the host. So that charge isn't counted. Whether a charge more negative than 0 is stable isn't known, since that turns on an energy that this method can't give.", "These numbers aren't settled, and are only for information. With the Fermi level at the valence-band top, the formation energy came out at 7.27 eV at a charge of −1. Counted from the valence-band top, the runs put the level (0/−1) at 5.38 eV.", "O₂ is taken as no richer than at 1000 K and 1 bar, and all else is at 0 K. With the Fermi level less than 1.89 eV above the valence-band top its energy is below zero, so it would form until it had pushed the Fermi level back.", "Only the nearest neighbours are listed, so longer bonds may be left out. HSE06 often makes so wide a gap too narrow, by a few tenths of an eV or, in the widest, by over 2 eV, so levels may lie further from one edge or both than is given, and one just inside the true gap may be missed. The edges' error also passes into the formation energies of charged states, and of those with a shallow or localised carrier."]}, "run_times": {"this_property": ["Our DFT code, r²SCAN single point, 5 runs: from 6 s (9 atoms, 5×5×5 k-mesh) to 72 s (72 atoms, 1 k-point, charged cell) on 4 vCPUs, summing to 2.8 min.", "Our DFT code, HSE06 single point with band energies (9 atoms, 4×4×4 k-mesh, bands at 4 k-points): 21 s on 16 vCPUs (AMD EPYC).", "Our DFT code, r²SCAN single point with band energies (9 atoms, 6×6×6 k-mesh, bands at 4 k-points): 7 s on 4 vCPUs (AMD EPYC).", "Our DFT code, r²SCAN DFPT Γ-point phonons, permittivity and Born charges with their ground state (9 atoms, 5×5×5 k-mesh, further k-points of its own for the field's response): 11 s on 16 vCPUs (AMD EPYC).", "pydefect, finite-size charge corrections, 9 runs: 2 s each on 4 vCPUs, summing to 18 s.", "Its runs, timed or not, include those on the perfect crystal, and any on an element, but not those behind its hull of competing phases."]}}